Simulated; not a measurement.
{"property": "adsorption energy", "adsorbate": "HBr", "adsorbate_name": "hydrogen bromide", "adsorbate_formula": "HBr", "surface": "bare Cu(111)", "series": ["Adsorption of the hydrides of Ge, As, Se and Br on bare Cu(111), changing the element", "Adsorption of the hydrogen halides on bare Cu(111), changing the halogen", "Adsorption of HBr on the close-packed faces of bare metals, changing the metal", "Adsorption of HBr on bare Cu, changing the face", "Adsorption of HBr on the metals, nitrides and oxides that meet in selective deposition, changing the surface"], "definition": "The energy of the slab with one adsorbate, less those of the relaxed clean slab and the free adsorbate, so that a negative one means binding. It has no zero-point, thermal or spin–orbit term.", "method": "Plane-wave PAW DFT, with a dipole correction and Gaussian smearing of 0.2 eV, extrapolated to none. r²SCAN+rVV10 relaxed the slabs at a cutoff of 570 eV with a shifted 2×2 mesh, and their energies are single points with a shifted 4×4 mesh. rev-vdW-DF2, vdW-DF2 and RPBE each relaxed the lowest structure and its references again, with no search of its own (so a looser form may be lower in it) and with the slab scaled to its own lattice, at 510 eV (570 for vdW-DF2). The free adsorbate is in a box, at Γ with 0.01 eV of smearing. The DFT code's cutoffs are the middle of a smooth edge, and its single points have its search for lower electronic states. The slab's runs have no spin.", "slab": "The slab was cut from the bulk crystal, with 4 atomic layers. The lowest 2 are held at the bulk's places. Its cell has 64 Cu, and one adsorbate on one side, which is 1.14 per nm².", "search": "The learned potential PET-MAD with D3 and another learned potential proposed poses from 208 starts and 24 further moves. DFT took a few steps in 19 trials, and went on to relax 14. The search was for the whole molecule, and didn't look for its reactions, whose products may lie much lower. Starts were put in contact, so a barrier may lie between the gas and a structure here.", "known_errors": "Against 16 measured energies of NH₃ and small organic molecules on Cu, Ag, Au and Pt, r²SCAN+rVV10 failed our check. It missed them by 0.22 eV on average (31% of their mean), always binding too strongly, and changes between like cases by 0.22 eV (42%). The other methods' errors in the energies were 11% in rev-vdW-DF2, 34% in vdW-DF2 and 55% in RPBE (4 cases). None of those adsorbates had Br. Against the RPA on its own structures, on Cu, Ru, Mo and TiN, r²SCAN+rVV10 bound molecules more strongly by 0.42 eV on average (44%, in 38 cases), and atoms and radicals by 0.45 eV (12%, in 17). rev-vdW-DF2 did so by 21% and 13%. In 70 random cases, two searches that were at least as thorough as this one differed by over 0.05 eV in five (by up to 1.2 eV, or about 50%), and in a sixth only one of them found a minimum with the molecule whole. So a lower structure is missed in a few per cent or more. In 25 cases, 1.3 to 2 times the area moved the energy by 0.02 eV on average (1%), and 0.19 at most. On ten metallic faces two more held layers moved CO's and O's energies by 0.06 eV on average (2%), and by 0.13 at most.", "lower_product_from_another_start": {"about": "So in r²SCAN+rVV10 the whole adsorbate is at best metastable. The barrier to this wasn't calculated and may be high, and other products may lie lower.", "binding": "It is split into Br (bonded to the surface's Cu) and H (bonded to the surface's Cu). Within the adsorbate 1 Br–H bond opened.", "energy_from_the_same_zero_eV": {"r²SCAN+rVV10": -1.99, "rev-vdW-DF2": -1.61, "vdW-DF2": -1.13, "RPBE": -1.09}}, "in_r²SCAN+rVV10": {"geometry": {"about": "A bond here is a distance within 0.4 Å of the sum of two covalent radii, or 0.3 Å with H.", "binding": "Its Br is bonded to 1 Cu of the surface.", "bonds_to_the_surface": {"adsorbate Br to surface Cu": {"ang": [2.83], "bond_index_ICOBI": [0.07]}}, "height_of_its_lowest_Br_over_the_outermost_Cu_ang": 2.87, "its_most_changed_bonds_free_and_adsorbed_ang": {"Br–H": [[1.418, 1.432]]}, "largest_move_in_the_slab_but_for_H_ang": {"Cu": 0.05}, "shortest_distance_to_its_periodic_images_ang": 8.8}, "parts_of_the_energy_eV": {"straining_the_slab": 0.01, "straining_the_adsorbate": 0.0, "joining_the_two_in_those_shapes": -0.32}, "rVV10's_term_within_the_whole_eV": -0.18, "bader_charges_e": {"net_on_the_adsorbate's_atoms": 0.03, "at_its_closest_bonds_before_and_after": {"adsorbate Br": [-0.13, -0.12], "surface Cu": [-0.03, 0.05]}}, "dipole_of_the_free_adsorbate_debye": 0.83, "work_function_clean_and_covered_eV": [4.93, 4.57], "d_band_centre_of_the_clean_site_from_the_fermi_level_eV": {"Cu": -2.6}, "vibrations": {"about": "Harmonic and unscaled. The slab is fixed but for atoms bonded to the adsorbate (unless 6.5 or more times as heavy as their partner), so some modes are partly the slab's. The zero-point change is with all of it fixed. The adsorbed list has only modes with over 12% of their kinetic energy on the adsorbate, so it may lack the Br–Cu stretching against the surface, in which mostly the slab's lighter atom moves. Modes against the surface are rough, and those under 100 cm⁻¹ aren't listed.", "free_per_cm": [2640], "adsorbed_per_cm": [2471, 110], "change_of_zero_point_energy_on_adsorption_eV": 0.0}, "other_relaxed_structures": [{"binding": "Its Br is near enough to the surface's Cu for a long or partial bond.", "closest_bonds": ["adsorbate Br to surface Cu, 3.07 Å"], "energy_from_the_same_zero_eV": -0.26}, {"binding": "No atom of it is within bonding distance of the surface, and it has no ordinary hydrogen bond.", "energy_from_the_same_zero_eV": -0.25}], "structure": {"about": "In Å, from the slab's nearest atom, with z along the outward normal.", "cell_ang": [[10.07, 0.0, 0.0], [-5.035, 8.721, 0.0], [0.0, 0.0, 23.0]], "adsorbate": ["Br 0.01 0.28 2.82", "H 0.19 1.67 2.53"], "nearest_atoms_of_the_slab": ["Cu 0.00 0.00 0.00", "Cu 1.26 2.20 -0.07", "Cu -1.26 2.20 -0.07", "Cu 0.00 4.37 -0.04", "Cu 2.53 0.00 -0.06", "Cu -2.53 0.00 -0.06", "Cu 1.26 -2.19 -0.06", "Cu -1.27 -2.19 -0.06", "Cu 2.52 4.36 -0.05", "Cu 3.78 2.19 -0.05"]}}, "as_the_other_functionals_relaxed_it": {"rev-vdW-DF2": {"lattice_longer_by_percent": 1.3, "binding": "Its H is near enough to the surface's Cu for a long or partial bond.", "distance_from_its_H_to_Cu_ang": 2.23}, "vdW-DF2": {"lattice_longer_by_percent": 5.4, "binding": "Its H is near enough to the surface's Cu for a long or partial bond.", "distance_from_its_H_to_Cu_ang": 2.26}, "RPBE": {"lattice_longer_by_percent": 3.2, "binding": "No atom of it is within bonding distance of the surface, and it has no ordinary hydrogen bond.", "distance_from_its_H_to_Cu_ang": 3.15}}, "orbital_levels_from_the_vacuum_eV": {"about": "An empty level within 1.2 eV of the vacuum is left out.", "r²SCAN+rVV10": {"free_adsorbate": {"highest_filled": -7.74}}}, "runs_below": "They are those on the slab with its adsorbate, and any that ran out of memory. The references' had like inputs, and are left out with their warnings. The first steps were stopped after six on purpose, which the DFT code can call a failure.", "run_times": ["relaxations with a learned potential, and not DFT (66 atoms): 12 s on one shared H100.", "search for poses with the learned potential PET-MAD-S 1.6.0 and D3 (66 atoms): 586 s on 16 vCPUs (AMD EPYC).", "r²SCAN+rVV10 first steps from several poses in the DFT code, 6 runs (66 atoms): 97 to 778 s each on 8 vCPUs (AMD EPYC).", "r²SCAN+rVV10 relaxation, 13 runs (66 atoms): 53 to 618 s each on 8 vCPUs (AMD EPYC, Intel Xeon).", "r²SCAN+rVV10 forces at displaced structures, for vibrations, in the DFT code (66 atoms): 817 s on 8 vCPUs (AMD EPYC).", "r²SCAN+rVV10 single point, 5 runs (66 atoms): 343 to 835 s each on 8 vCPUs (AMD EPYC, Intel Xeon).", "rev-vdW-DF2 relaxation, 2 runs (66 atoms): 92 to 199 s each on 8 vCPUs (AMD EPYC).", "rev-vdW-DF2 single point, 2 runs (66 atoms): 75 to 107 s each on 8 vCPUs (AMD EPYC, Intel Xeon).", "vdW-DF2 relaxation, 2 runs (66 atoms): 83 to 281 s each on 8 vCPUs (AMD EPYC).", "vdW-DF2 single point, 2 runs (66 atoms): 62 to 66 s each on 16 vCPUs (AMD EPYC).", "RPBE relaxation, 2 runs (66 atoms): 58 to 135 s each on 8 vCPUs (AMD EPYC).", "RPBE single point, 2 runs (66 atoms): 69 to 100 s each on 16 vCPUs (AMD EPYC, Intel Xeon)."]}